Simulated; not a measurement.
{"formula": "Gd2Si0.5Ge0.5O5", "space_group": "P2_1/c", "property": "random alloy", "of": {"alloy": "Gd2Si1-xGexO5", "x": 0.5}, "method": {"name": "r²SCAN on a special quasirandom cell of 128 atoms, at 0 K and without the entropy of mixing; the gap is HSE06's without spin–orbit coupling, from that cell's highest filled level to its lowest empty one", "program": "The DFT code, and icet 4.0 for the arrangement", "known_error": "In our tests on 19 crystals other than halides to which it gave over 6 eV, HSE06 missed the measured gap, mostly an edge of absorption, by 0.65 eV on average, and was usually too narrow."}, "notes": ["The gap is that of one small arrangement, whose outermost levels may lie on a few atoms, so it can differ in a larger cell.", "In our tests two codes' mixing energies differed by up to 1.3 meV per atom, which here would be 0.04 eV in the interaction parameter.", "r²SCAN can choose the wrong magnetic order for an end member, or give one to a crystal that really has none.", "The distances are means over each shared site's 4 nearest atoms."], "values": {"band_gap_eV": 6.01, "mixing_energy_meV_per_atom": 4.3, "interaction_parameter_eV_per_shared_site": 0.138, "formation_energy_eV_per_atom": -3.328, "net_spin_moment_μB_per_atom": 0.0, "mean_sizes_of_spin_moments_in_atomic_spheres_μB": {"Gd": 6.86}, "density_g_per_cm3": 6.93, "volume_Å3_per_atom": 13.32, "volume_above_vegards_law_percent": 0.1, "mean_nearest_neighbour_distances_Å": {"Si–O": 1.64, "Ge–O": 1.75}}, "structure": {"cell": {"a": 9.242, "b": 7.033, "c": 6.818, "beta": 105.96}, "sites": [["Gd", "4e", 0.026, 0.1262, 0.2325], ["Gd", "4e", 0.3739, 0.1377, 0.0589], [{"Si": 0.5, "Ge": 0.5}, "4e", 0.3001, 0.5894, 0.0277], ["O", "4e", 0.1127, 0.6346, 0.9922], ["O", "4e", 0.113, 0.1181, 0.9392], ["O", "4e", 0.2893, 0.0764, 0.3385], ["O", "4e", 0.3809, 0.0518, 0.7275], ["O", "4e", 0.3942, 0.7138, 0.5129]], "relaxed_in": "r²SCAN", "starting_structure": "one between the relaxed Gd2SiO5 and Gd2GeO5, both begun in the structure of Gd2SiO5, which is a calculated one from the Materials Project"}, "ground_state": {"method": "r²SCAN", "program": "dft", "energy_above_hull_meV_per_atom": 4}, "notes_on_the_results": {"notes": ["Gd2GeO5 keeps this space group, but differs much from Gd2SiO5 in its atoms' places or its cell's shape, and the mixing energy and Vegard's law are taken from that form.", "The cell's spins were started in the antiferromagnetic order that was found for Gd2SiO5. No other start was tried, so a lower state may exist, and a real alloy's spins may be disordered. The mixing energy is taken from each end member's own lowest state, which for Gd2GeO5 is antiferromagnetic.", "The structure is the supercell's average, in Gd2SiO5's symmetry, and the atoms lie up to 0.17 Å from its sites. A learned potential took the relaxation's first steps, and DFT finished it.", "The formation energy is relative to ferromagnetic hcp Gd, diamond Ge, diamond Si and O₂ molecules."]}, "run_times": {"this_property": ["The learned potential PET-OMat, first guess at the structure, which DFT may not use, 2 runs (32 atoms): 11 to 14 s each on 4 vCPUs (AMD EPYC).", "r²SCAN single point, 56 runs (spin-polarised): from 9 s (32 atoms, 24 k-points) to 81 s (32 atoms, 96 k-points) on 16 vCPUs, summing to 17 min.", "r²SCAN relaxation (32 atoms, 24 k-points, spin-polarised, 7 steps): 25 s on 16 vCPUs (AMD EPYC).", "r²SCAN single point with band energies, 2 runs (32 atoms, 96 k-points, spin-polarised): 60 s (bands at 26 k-points) and 1.7 min (bands at 85 k-points) on 16 vCPUs (AMD EPYC).", "r²SCAN single point, 58 runs (spin-polarised): from 11 s (32 atoms, 24 k-points, light settings) to 14 min (128 atoms, 3×3×3 k-mesh) on 16 vCPUs (Intel Xeon), summing to 40 min.", "r²SCAN relaxation, 4 runs (spin-polarised): from 17 s (32 atoms, 24 k-points, 2 steps) to 8.5 min (128 atoms, 8 k-points, 6 steps) on 16 vCPUs (Intel Xeon), summing to 9.8 min.", "r²SCAN single point with band energies, 7 runs (spin-polarised): from 92 s (32 atoms, 90 k-points, bands at 5 k-points) to 27 min (128 atoms, 3×3×3 k-mesh, bands at 29 k-points) on 16 vCPUs (Intel Xeon), summing to 1.9 h.", "The learned potential PET-OMat, relaxations of the shaken end members, with the choice of their supercell (128 atoms): 54 s on 4 vCPUs (Intel Xeon).", "icet and the learned potential PET-OMat, search for a special quasirandom structure, and its relaxation to start DFT from (128 atoms): 70 s on 4 vCPUs (Intel Xeon).", "HSE06 single point with band energies (128 atoms, 4 k-points, bands at 1 k-point, spin-polarised): 4.3 min on 32 vCPUs (Intel Xeon).", "Together these used 52 vCPU-hours.", "Its runs, timed or not, include those on its pure end members."]}}